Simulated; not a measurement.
{"formula": "MoSi2", "space_group": "I4/mmm", "property": "relaxed structure and ground state", "method": {"name": "vdW-DF3-opt2", "program": "VASP 6.6.1", "in_general": "The crystal is relaxed with density functional theory in VASP, a plane-wave PAW code, using vdW-DF3-opt2, a nonlocal van der Waals functional, with spin. DFT starts from a learned potential's guess (PET-MAD or PET-OMat) where that lies near the starting structure, and from the starting structure too where the guess goes far. A few collinear magnetic orders are tried wherever a moment survives, and the relaxation keeps the starting symmetry unless such an order lowers it. All this is at 0 K, for perfectly ordered crystals, without zero-point energy, spin–orbit coupling or a Hubbard U. VASP gives the energies, forces and stresses, and our own optimiser moves the atoms and the cell, with the stress corrected for the finite cutoff."}, "structure": {"cell": {"a": 3.211, "c": 7.86}, "sites": [["Mo", "2a", 0, 0, 0], ["Si", "4e", 0, 0, 0.3354]], "relaxed_in": "vdW-DF3-opt2", "starting_structure": "a measured one from the Crystallography Open Database", "before_relaxation": {"space_group": "I4/mmm", "cell": {"a": 3.2, "c": 7.861}, "sites": [["Mo", "2a", 0, 0, 0], ["Si", "4e", 0, 0, 0.333]]}}, "values": {"volume_Å3_per_atom": 13.51, "density_g_per_cm3": 6.23, "formation_energy_eV_per_atom": -0.479, "band_gap_eV": 0.0, "magnetic_order": "none"}, "measured": ["Measured at an unlisted temperature: a = 3.200 Å and c = 7.861 Å (Zeitschrift für Physikalische Chemie (Leipzig) 128, 39, 1927; COD 1010282). Cells that old were often given in kX units, and so may be 0.2% too short. The relaxed volume is 0.7% larger. In the measured cell, the relaxed fractional coordinates put every atom within 0.02 Å of its measured place."], "notes_on_the_results": {"notes": ["Relaxed MoSi₂: space group I4/mmm, 3 atoms in the primitive cell, 13.51 Å³ per atom, 6.23 g/cm³", "Neighbours: Mo has 10 Si (8 at 2.61 and 2 at 2.64 Å) and 4 Mo at 3.21 Å. Si has 5 Si (1 at 2.59 and 4 at 2.64 Å) and 5 Mo (4 at 2.61 and 1 at 2.64 Å).", "Formation energy: −0.479 eV per atom, from bcc Mo (space group Im-3m) and Si (space group Fd-3m).", "Magnetism: no moments. No lower state came from starting with parallel spins.", "Band gap (vdW-DF3-opt2): none, so it is a metal. Its electrons could fill whole bands, but these overlap the next by at least 0.91 eV. The density of states at the Fermi level, averaged over about 0.1 eV, is 0.08 per eV per atom."]}, "run_times": {"this_calculation": ["VASP, vdW-DF3-opt2 single point, 3 runs (3 atoms, light settings): from 18 s (128 k-points, spin-polarised) to 28 s (576 k-points) on 16 vCPUs (AMD EPYC), summing to 73 s.", "The learned potential PET-OMat, finite-difference Hessian to precondition DFT's relaxation, 2 runs (3 atoms): 9 to 16 s each on 4 vCPUs (Intel Xeon).", "VASP, vdW-DF3-opt2 relaxation, 2 runs (3 atoms, 3 steps): 44 s (512 k-points) and 80 s (3,087 k-points) on 16 vCPUs (AMD EPYC).", "VASP, vdW-DF3-opt2 single point with band energies (3 atoms, 1,125 k-points, bands at 284 k-points): 43 s on 16 vCPUs (Intel Xeon).", "Together these used 66 vCPU-minutes."]}}